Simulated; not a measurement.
{"formula": "MnSe", "space_group": "F-43m", "property": "relaxed structure and formation energy", "method": {"name": "r²SCAN", "program": "dft", "known_error": "On compounds other than oxides and halides in our tests, it missed measured formation enthalpies by 0.06 eV per atom and volumes by 1.6% on average. Its competing phases and elements may have used any of our builds. Put on one zero, their energies agreed within 0.13 meV per atom in nine of ten, but about one magnetic run in fifty ended in another state."}, "notes": ["A learned potential took the relaxation's first steps, and DFT finished it. No distortion of lower symmetry was looked for, except any that an order of spins or orbitals brings, so the crystal may be unstable against one.", "The hull is built from a list of measured and predicted phases of these elements, in the same method. Most of those were relaxed by a learned potential and then loosely by DFT, which in a few left the potential's cell as it was.", "In our tests the cohesive energies of 22 transition metals missed by 0.4 eV per atom on average, and a compound carries its elements' errors in proportion.", "Its gap is called direct or indirect in the zone of the magnetic cell, which is 4 times as large as the crystal's primitive cell and folds its bands.", "r²SCAN can choose the wrong magnetic order, or give one to a crystal that really has none."], "caution": "Some of these results are doubtful; see the notes after them.", "structure": {"cell": {"a": 5.841}, "sites": [["Mn", "4a", 0, 0, 0], ["Se", "4c", 0.25, 0.25, 0.25]], "relaxed_in": "r²SCAN", "before_relaxation": {"source": "a measured one from the Crystallography Open Database", "space_group": "F-43m", "cell": {"a": 5.82}, "sites": [["Mn", "4a", 0, 0, 0], ["Se", "4c", 0.25, 0.25, 0.25]]}}, "values": {"formation_energy_eV_per_atom": -0.94, "energy_above_hull_meV_per_atom": 0, "cohesive_energy_eV_per_atom": 3.82, "band_gap_eV": 2.2, "gap_is_direct": false, "least_direct_gap_eV": 2.24, "density_g_per_cm3": 4.46, "volume_Å3_per_atom": 24.91, "magnetic_order": "antiferromagnetic", "kind_of_order_is_decided_in_this_method": true, "net_moment_μB_per_formula_unit": 0.0, "dimensions_of_bonding": 3, "is_polar": false, "nearest_neighbours_Å": {"Mn–Se": 2.53}, "neighbours": {"Mn": "4 Se at 2.53 Å [MnSe₄ tetrahedron]", "Se": "4 Mn at 2.53 Å"}, "lowest_mixture_of_other_formulas": [{"formula": "Mn5Se4", "space_group": "I4/m", "share_of_atoms": 0.562, "formation_energy_eV_per_atom": -0.689, "structure_is_by_analogy": true}, {"formula": "Mn3Se4", "space_group": "Fd-3m", "share_of_atoms": 0.438, "formation_energy_eV_per_atom": -0.798, "structure_is_by_analogy": true}], "energy_above_that_mixture_meV_per_atom": -204}, "measured": ["Measured at an unlisted temperature: a = 5.820 Å (Baroni, Zeitschrift für Kristallographie, 1938; COD 1010117). Cells that old were often given in kX units, and so may be 0.2% too short. The relaxed volume is 1.1% larger.", "Measured on MnSe (F-43m): band gap 3.4 eV (film).", "Measured on MnSe (Fm-3m): cohesive energy 680 kJ/mol (heats of formation).", "Measured on MnSe (α, Fm-3m): cohesive energy 697.9 kJ/mol (0 K, mass spectrometry).", "Measured on MnSe (α, Fm-3m): cohesive energy 697.5 kJ/mol (298 K, mass spectrometry).", "Measured on MnSe (cubic, Fm-3m): density 5.35 g/cm³.", "Measured on MnSe (Fm-3m): density 5.45 g/cm³.", "Measured on MnSe (Fm-3m): density 5.55 g/cm³ (288 K).", "Measured on MnSe (Fm-3m): formation enthalpy -0.922 eV/atom.", "Measured on MnSe (Fm-3m): formation enthalpy -160 kJ/mol (powder, vapour decomposition).", "Measured on MnSe (Fm-3m): formation enthalpy -156 kJ/mol (give or take 0.054, at 298 K, by Knudsen effusion).", "Measured: volume 24.64 Å³/atom (diffraction)."], "notes_on_the_results": {"notes": ["Through its 4 Se, Mn shares corners with 12 Mn (Mn–Se–Mn 109°).", "The formation energy is relative to antiferromagnetic δ-Mn (lower in r²SCAN than its usual form) and trigonal Se.", "Another structure of this formula, a measured one (COD 9008872) in space group P6_3mc, lies 3 meV per atom above the crystal, which counts as a tie, and has nearly the same volume.", "Another structure of this formula, a measured one (COD 1541251) in space group Fm-3m, lies 40 meV per atom above the crystal.", "The relaxed crystal is itself among the listed phases, one from the Materials Project, and the Materials Project or the COD lists a sample in its space group.", "This formula's usual form at room temperature is the measured one in space group Fm-3m, though that isn't the lowest in this calculation.", "In its magnetic order, a distortion strains the crystal by up to 0.4%, which is averaged out in the structure that is given.", "Without a U, the gap in r²SCAN of a compound with moments on an open d shell can be several times too narrow."]}, "run_times": {"relaxation_and_ground_state": ["r²SCAN single point, 13 runs (spin-polarised): from 3 s (2 atoms, 6×6×6 k-mesh) to 19 s (8 atoms, 256 k-points) on 4 vCPUs (AMD EPYC), summing to 96 s.", "r²SCAN relaxation, 3 runs (spin-polarised): from 6 s (2 atoms, 7×7×7 k-mesh, 5 steps) to 14 s (8 atoms, 75 k-points, 4 steps) on 4 vCPUs (AMD EPYC), summing to 29 s.", "r²SCAN single point with band energies (8 atoms, 256 k-points, bands at 50 k-points, spin-polarised): 13 s on 16 vCPUs (AMD EPYC).", "r²SCAN single point with band energies (8 atoms, 256 k-points, bands at 20 k-points, spin-polarised): 26 s on 4 vCPUs (AMD EPYC).", "Together these used 14 vCPU-minutes."]}}